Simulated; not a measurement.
{"formula": "InBO3", "space_group": "R-3c", "property": "elastic stiffness", "method": {"name": "r²SCAN, from the stresses under strains of about 1% with the atoms relaxed, at 0 K", "program": "dft", "known_error": "In our tests of r²SCAN on semiconductors and insulators without moments, the bulk modulus was typically 6% from the measured one (167 crystals), and the shear modulus 4%, mostly too high (57)."}, "notes": ["The constants are the independent ones, in Voigt's notation, with x along a and y in the plane of a and b.", "The first three moduli are a polycrystal's, as Hill's means of Reuss's and Voigt's bounds, and they give the sound speeds and the Debye temperature. The hydrostatic bulk modulus is a single crystal's, in the limit of zero pressure. The minimum conductivity is Cahill's estimate of what vibrations alone would carry in the same solid fully disordered, at high temperature, and isn't the crystal's.", "An elastically stable crystal can still have unstable vibrations.", "The remaining notes are on the crystal's structure and ground state.", "The gap in r²SCAN is typically 20 to 30% too narrow, by our tests."], "structure": {"cell": {"a": 4.841, "c": 15.511}, "sites": [["In", "6b", 0, 0, 0], ["B", "6a", 0, 0, 0.25], ["O", "18e", 0.2844, 0, 0.25]], "relaxed_in": "r²SCAN", "starting_structure": "a measured one from the Crystallography Open Database"}, "values": {"bulk_modulus_GPa": 174, "shear_modulus_GPa": 77.1, "young_modulus_GPa": 202, "poisson_ratio": 0.31, "elastically_stable": true, "elastic_constants_GPa": {"C11": 337, "C12": 143, "C13": 119, "C33": 199, "C44": 72.3, "C14": 22.3}, "density_g_per_cm3": 5.5, "hydrostatic_bulk_modulus_GPa": 167, "bulk_modulus_bounds_GPa": [167, 182], "shear_modulus_bounds_GPa": [73.3, 81.0], "universal_anisotropy_index": 0.61, "bulk_over_shear_modulus": 2.26, "young_moduli_along_x_y_z_GPa": [234, 234, 140], "linear_compressibilities_along_x_y_z_per_TPa": [1.19, 1.19, 3.59], "longitudinal_sound_speed_km_per_s": 7.1, "transverse_sound_speed_km_per_s": 3.75, "mean_sound_speed_km_per_s": 4.19, "debye_temperature_K": 570, "minimum_lattice_thermal_conductivity_W_per_m_K": 1.7}, "measured": ["The measured bulk modulus is 158 GPa, with its pressure derivative fixed at 4, at room temperature, by synchrotron x-ray diffraction, on a powder (Santamaría-Pérez et al., Journal of Physical Chemistry C, 2014).", "A bulk modulus that is fitted to volumes under pressure depends on how fast the fit lets it rise with pressure, and can be off by several per cent. At room temperature it also tends to lie below its value at 0 K."], "ground_state": {"method": "r²SCAN", "program": "dft", "energy_above_hull_meV_per_atom": 0, "magnetic_order": "none"}, "run_times": {"this_property": ["r²SCAN relaxation in a fixed cell for the elastic constants, 3 runs (10 atoms, 196 k-points, 4 steps): 5 to 6 s each on 16 vCPUs (AMD EPYC), summing to 17 s.", "r²SCAN relaxation in a fixed cell for the elastic constants (10 atoms, 196 k-points, 4 steps): 13 s on 4 vCPUs (Intel Xeon 6975P-C).", "Together these used 5.4 vCPU-minutes."]}}